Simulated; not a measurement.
{"material": "amorphous Ge₄₇Se₅₃", "family": "infrared chalcogenide glasses", "design": {"base": "Ge", "second": "Se", "second_percent": 53, "third": null, "third_percent": 0, "fourth": null, "fourth_percent": 0}, "nominal_atomic_percent": {"Ge": 47.0, "Se": 53.0}, "method": "One cell of this glass, which learned potentials quenched from the melt and DFT then relaxed. One cell's values scatter about the glass's. The melts were cooled under a load, which was chosen to bring six trial glasses near their measured densities. So fast a quench leaves more disorder than a real glass has, and the composition may really crystallise or unmix. VASP then calculated the cells in r²SCAN+rVV10 at one k-point, without spin. A cell counts as relaxed if no force is over 0.15 eV/Å. A learned potential proposes how the ions follow a strain or a field, and directions in which it slides are pinned. That can leave one cell's modulus a fifth too high. The moduli are Voigt's averages, an upper bound. Neighbours are counted within 0.4 Å of the sum of their covalent radii but not across four-membered rings, and their means are over the atoms. The mean bond length averages each kind of bond's median. The formation energy is from the elements' crystals and molecules, whose runs had their own cutoff and k-meshes, with no correction. The electrons' responses are plain r²SCAN's. The spectrum is of independent electrons on a finer mesh, with the empty bands raised by HSE06's shift. Tauc's line is fitted where α is 100,000 to 400,000 per cm. The index is at 1550 nm, from that spectrum alone. The index leaves out the defects' absorption, below the Tauc gap or under 0.25 eV in r²SCAN. A nearly gapless cell's index can be a fifth from the others'.", "check_against_measurements": {"summary": "Against measurements on chalcogenide films and glasses, this method's mean error, and its root-mean-square error in a change, were: density 3% low and 4% (32 cases, and 1 with no value); Young's modulus 14% low and 20% (32 cases); index 7% high and 11% (18 cases); dielectric constant κ 4% high and 24% (8 cases, and 2 with no value); Tauc gap 22% low and 29% (27 cases). Over amorphous materials of all sorts, they were 1% high and 2% for 50 bond lengths, and 1% high and 13% for 53 coordination numbers. Between like materials the Tauc gap did no better than predicting no change. There were too few cases to judge dielectric constant κ. No formation energy or thermal conductivity was compared.", "properties": {"density": {"bar": "met", "least_change_taken_as_resolved": "10%"}, "Young's modulus": {"bar": "missed, with an error in a change of 20%, against a bar of 13% and 44% for predicting no change", "least_change_taken_as_resolved": "22%"}, "refractive index": {"bar": "missed, with an error in a change of 11%, against a bar of 3.5% and 22% for predicting no change", "least_change_taken_as_resolved": "13%"}, "mean bond length": {"bar": "missed, with an error in a change of 2.7% among films, against a bar of 2% and 22% for predicting no change", "least_change_taken_as_resolved": "4%"}, "mean coordination number": {"bar": "missed, with an error in a change of 13% (15% among films), against a bar of 10% and 69% for predicting no change", "least_change_taken_as_resolved": "17%"}}, "failed": {"Tauc gap, between like materials": "an error in a change of 29%, against a bar of 9% and 24% for predicting no change"}}, "atoms_in_the_cell": {"Ge": 47, "Se": 53}, "density_g_per_cm3": 4.614, "youngs_modulus_gpa": 28.692, "mean_coordination": 2.88, "mean_bond_length_angstrom": 2.446, "formation_energy_ev_per_atom": -0.141, "bulk_modulus_gpa": 20.227, "shear_modulus_gpa": 11.354, "failures": [], "structure_from_the_learned_potential": {"cubic_cell_side_angstrom": 13.97, "positions_angstrom": {"Ge": [[9.221, 6.213, 8.919], [0.532, 11.655, 13.814], [3.728, 6.976, 12.752], [0.7, 5.18, 3.963], [13.795, 5.504, 10.045], [5.221, 9.422, 8.297], [7.671, 11.956, 10.511], [1.405, 1.743, 4.656], [4.678, 6.736, 9.129], [8.054, 1.747, 13.239], [0.177, 10.83, 7.521], [4.797, 6.747, 1.036], [5.987, 10.749, 13.798], [12.028, 0.819, 0.818], [10.626, 3.871, 1.785], [12.982, 12.852, 8.696], [12.401, 6.622, 0.522], [2.058, 5.555, 11.445], [1.291, 11.343, 3.721], [7.703, 2.665, 8.535], [2.387, 0.661, 12.783], [9.779, 13.584, 8.069], [6.812, 0.45, 5.391], [5.79, 1.461, 3.348], [4.423, 3.738, 13.378], [1.755, 3.96, 7.279], [6.463, 8.57, 1.368], [4.854, 10.595, 4.915], [9.546, 7.853, 3.133], [6.329, 8.843, 3.863], [4.146, 11.443, 9.339], [0.072, 9.329, 12.923], [12.309, 12.878, 5.032], [4.345, 3.373, 4.16], [4.272, 0.096, 1.791], [0.399, 2.155, 13.477], [8.158, 13.349, 0.199], [12.638, 9.032, 4.709], [4.259, 5.849, 4.565], [9.475, 0.688, 3.126], [5.634, 12.468, 6.384], [5.813, 4.267, 11.281], [0.078, 0.313, 10.516], [11.505, 7.553, 11.263], [8.01, 0.546, 10.954], [10.685, 6.401, 6.277], [1.724, 9.216, 11.028]], "Se": [[7.867, 2.297, 2.439], [3.651, 4.348, 9.997], [9.695, 5.71, 4.243], [9.332, 7.997, 7.381], [5.765, 6.853, 11.464], [2.756, 12.353, 13.507], [13.794, 3.478, 5.617], [11.438, 1.977, 3.316], [3.19, 7.028, 2.788], [1.786, 11.345, 10.012], [8.801, 13.212, 4.828], [3.547, 11.327, 3.027], [3.528, 9.507, 6.502], [0.952, 9.083, 4.201], [10.486, 2.304, 13.519], [6.363, 12.562, 1.699], [9.163, 7.17, 11.071], [10.943, 12.199, 9.738], [7.063, 11.039, 7.616], [13.763, 12.247, 2.099], [8.54, 9.601, 4.336], [2.318, 3.289, 2.849], [7.185, 5.025, 8.587], [5.342, 12.378, 11.212], [13.368, 2.464, 11.22], [3.472, 9.327, 12.66], [10.15, 12.967, 1.541], [0.7, 7.595, 0.395], [8.533, 7.346, 1.08], [12.93, 7.038, 5.94], [11.704, 10.665, 6.187], [6.102, 1.433, 9.717], [2.489, 6.077, 6.162], [6.255, 6.884, 5.262], [10.877, 4.752, 7.989], [11.671, 9.433, 12.697], [12.022, 0.432, 7.045], [12.264, 5.458, 12.083], [11.651, 8.8, 2.573], [0.834, 12.619, 5.726], [4.678, 1.309, 13.469], [5.631, 4.519, 1.328], [1.988, 4.164, 13.563], [3.409, 2.348, 6.197], [13.074, 13.073, 12.53], [12.953, 7.854, 9.481], [9.7, 1.793, 9.58], [2.341, 7.692, 9.297], [3.851, 13.208, 7.727], [8.366, 11.256, 12.978], [7.52, 2.584, 6.206], [2.446, 0.619, 10.404], [13.045, 4.522, 1.699]]}}, "structure_relaxed_by_dft": {"cubic_cell_side_angstrom": 13.984, "positions_angstrom": {"Ge": [[9.261, 6.156, 8.952], [0.59, 11.716, 13.786], [3.763, 6.978, 12.765], [0.693, 5.144, 3.901], [13.865, 5.558, 10.006], [5.26, 9.439, 8.269], [7.777, 11.77, 10.562], [1.333, 1.686, 4.488], [4.62, 6.687, 9.078], [8.094, 1.739, 13.176], [0.255, 10.81, 7.512], [4.786, 6.812, 1.081], [5.941, 10.842, 13.799], [12.061, 0.815, 0.825], [10.679, 3.928, 1.832], [13.011, 12.8, 8.675], [12.445, 6.7, 0.558], [2.059, 5.581, 11.471], [1.284, 11.283, 3.685], [7.651, 2.573, 8.6], [2.387, 0.784, 12.805], [9.729, 13.466, 8.148], [6.741, 0.497, 5.367], [5.8, 1.526, 3.303], [4.384, 3.847, 13.419], [1.723, 3.846, 7.262], [6.448, 8.665, 1.396], [4.824, 10.64, 4.883], [9.518, 7.823, 3.129], [6.31, 8.862, 3.907], [4.211, 11.462, 9.364], [0.124, 9.386, 12.922], [12.291, 12.784, 5.028], [4.345, 3.397, 4.179], [4.226, 0.161, 1.791], [0.266, 2.204, 13.358], [8.135, 13.421, 0.259], [12.619, 8.977, 4.74], [4.246, 5.857, 4.633], [9.492, 0.799, 3.175], [5.606, 12.511, 6.34], [5.84, 4.332, 11.316], [0.124, 0.313, 10.46], [11.577, 7.579, 11.293], [8.141, 0.388, 10.979], [10.654, 6.322, 6.241], [1.739, 9.236, 10.998]], "Se": [[7.897, 2.402, 2.482], [3.66, 4.346, 10.028], [9.683, 5.639, 4.183], [9.293, 7.908, 7.376], [5.79, 6.908, 11.427], [2.802, 12.483, 13.534], [13.799, 3.417, 5.562], [11.454, 2.093, 3.415], [3.162, 7.03, 2.837], [1.821, 11.386, 10.015], [8.801, 13.355, 4.905], [3.515, 11.28, 2.944], [3.529, 9.506, 6.484], [0.929, 9.038, 4.253], [10.552, 2.306, 13.524], [6.312, 12.638, 1.727], [9.234, 7.199, 11.067], [11.029, 12.137, 9.798], [7.052, 11.025, 7.494], [13.799, 12.226, 2.064], [8.552, 9.552, 4.387], [2.355, 3.289, 2.783], [7.191, 4.969, 8.77], [5.443, 12.41, 11.232], [13.344, 2.474, 11.042], [3.519, 9.338, 12.617], [10.139, 13.059, 1.594], [0.738, 7.681, 0.449], [8.475, 7.333, 1.087], [12.908, 6.949, 5.931], [11.725, 10.59, 6.257], [6.138, 1.285, 9.825], [2.568, 5.995, 6.339], [6.248, 6.908, 5.314], [10.864, 4.668, 7.955], [11.72, 9.439, 12.777], [11.957, 0.302, 7.03], [12.348, 5.477, 12.106], [11.639, 8.784, 2.595], [0.842, 12.601, 5.672], [4.697, 1.404, 13.505], [5.645, 4.594, 1.358], [1.869, 4.208, 13.562], [3.34, 2.212, 6.092], [13.11, 13.195, 12.563], [12.993, 7.935, 9.497], [9.729, 1.75, 9.516], [2.329, 7.78, 9.2], [3.882, 13.238, 7.755], [8.363, 11.293, 13.048], [7.298, 2.638, 6.278], [2.494, 0.671, 10.43], [13.118, 4.615, 1.804]]}}, "run_times": ["melt and quench on a learned NEP in LAMMPS, and an anneal on PET-MAD-S 1.6, 6 runs (100 atoms): 844 to 1,565 s each on 4 vCPUs (AMD EPYC).", "r²SCAN+rVV10 relaxation in VASP, 6 runs (100 atoms): 319 to 1,264 s each on 16 vCPUs (AMD EPYC, Intel Xeon).", "r²SCAN response to a field in VASP, 4 runs (100 atoms): 2,264 to 3,148 s each on 16 vCPUs (AMD EPYC).", "r²SCAN+rVV10 force constants in VASP, 4 runs (100 atoms): 411 to 595 s each on 16 vCPUs (AMD EPYC, Intel Xeon).", "r²SCAN+rVV10 elastic constants in VASP, 6 runs (100 atoms): 568 to 1,225 s each on 16 vCPUs (AMD EPYC, Intel Xeon).", "HSE06 levels in VASP, 4 runs (100 atoms): 133 to 157 s each on 16 vCPUs (AMD EPYC, Intel Xeon).", "r²SCAN optical spectrum in VASP, 4 runs (100 atoms): 314 to 632 s each on 16 vCPUs (AMD EPYC, Intel Xeon)."]}